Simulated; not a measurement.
{"formula": "Y2MoO6", "space_group": "I4_1/acd", "property": "elastic stiffness", "method": {"name": "r²SCAN, from the stresses under strains of about 1% with the atoms relaxed, at 0 K", "program": "dft", "known_error": "In our tests of r²SCAN on semiconductors and insulators without moments, the bulk modulus was typically 6% from the measured one (167 crystals), and the shear modulus 4%, mostly too high (57)."}, "notes": ["The constants are the independent ones, in Voigt's notation, with x along a and y in the plane of a and b.", "The first three moduli are a polycrystal's, as Hill's means of Reuss's and Voigt's bounds, and they give the sound speeds and the Debye temperature. The hydrostatic bulk modulus is a single crystal's, in the limit of zero pressure. The minimum conductivity is Cahill's estimate of what vibrations alone would carry in the same solid fully disordered, at high temperature, and isn't the crystal's.", "An elastically stable crystal can still have unstable vibrations.", "The remaining notes are on the crystal's structure and ground state.", "The gap in r²SCAN is typically 20 to 30% too narrow, by our tests."], "caution": "The crystal's structure or ground state is in some doubt; see the notes after the results.", "structure": {"origin_choice": 2, "cell": {"a": 5.474, "c": 30.93}, "sites": [["Y", "16d", 0, 0.25, 0.0366], ["Mo", "8a", 0, 0.25, 0.375], ["O", "16e", 0.2424, 0, 0.25], ["O", "32g", 0.1738, 0.0716, 0.8377]], "relaxed_in": "r²SCAN", "starting_structure": "a guess, made by putting other elements into another crystal's structure, and relaxing or resizing it with learned potentials"}, "values": {"bulk_modulus_GPa": 124, "shear_modulus_GPa": 44.4, "young_modulus_GPa": 119, "poisson_ratio": 0.34, "elastically_stable": true, "elastic_constants_GPa": {"C11": 206, "C12": 70.0, "C13": 77.9, "C33": 256, "C44": 26.9, "C66": 42.8}, "density_g_per_cm3": 5.3, "hydrostatic_bulk_modulus_GPa": 123, "bulk_modulus_bounds_GPa": [123, 124], "shear_modulus_bounds_GPa": [40.0, 48.8], "universal_anisotropy_index": 1.1, "bulk_over_shear_modulus": 2.78, "young_moduli_along_x_y_z_GPa": [171, 171, 212], "linear_compressibilities_along_x_y_z_per_TPa": [3.04, 3.04, 2.05], "longitudinal_sound_speed_km_per_s": 5.87, "transverse_sound_speed_km_per_s": 2.89, "mean_sound_speed_km_per_s": 3.25, "debye_temperature_K": 413, "minimum_lattice_thermal_conductivity_W_per_m_K": 1.2}, "ground_state": {"method": "r²SCAN", "program": "dft", "energy_above_hull_meV_per_atom": 18, "magnetic_order": "none"}, "notes_on_the_results": {"notes": ["The remaining notes are on the crystal's structure and ground state.", "The crystal lies 18 meV per atom above another structure of this formula, a measured one (COD 1533443) in space group C2/c."]}, "run_times": {"this_property": ["r²SCAN relaxation in a fixed cell for the elastic constants, 5 runs (36 atoms, 49 k-points): from 10 s (1 step) to 28 s (6 steps) on 16 vCPUs (AMD EPYC), summing to 1.8 min."]}}